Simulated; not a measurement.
{"reaction": "Ir(EtCp)(chd) → Ir(chd) + EtCp", "what": "Loss of EtCp from (1,3-cyclohexadiene)(ethylcyclopentadienyl)iridium as a radical, in the gas", "ligands": {"EtCp": "ethylcyclopentadienyl", "chd": "1,3-cyclohexadiene"}, "about": "Each species is calculated as one uncharged molecule in vacuum, in its lowest form found, whatever its form in a real solid, liquid or vapour. Molecules are chosen to fill series, and some have never been made.", "series": ["Loss of X from Ir(chd)X as a radical, in the gas"], "method": {"program": "The DFT code, in Gaussian basis sets, with all electrons and scalar relativity (X2C).", "structures": "Shapes, conformers and spins were searched with the learned potential OrbMol-v2. The lowest few of each spin were then relaxed in PBE0-D3(BJ), which also gave the harmonic vibrations. That used x2c-TZVPPall on C and H, and the energies' basis on other atoms.", "energies": "Single points on those structures, each with a search for lower electronic states, in x2c-TZVPPall (quadruple zeta from K on) with added diffuse functions, and with no counterpoise correction. Open shells are unrestricted, and so is a singlet where that lowers it. Each species has the spin that is lowest in ωB97M-V, which is the main method. ωB97M(2) is a double hybrid. Its second-order term can fail badly for a partly filled d shell, above all in the first row.", "CCSD(T)": "On restricted Hartree–Fock orbitals, in x2c-TZVPPall, plus MP2's change on going to x2c-QZVPPall with added diffuse functions. Hf to Hg instead have cc-pwCVTZ-PP and cc-pwCVQZ-PP, with core potentials. The valence is correlated, with any shells just under it, and the rest is frozen. It isn't extrapolated to a complete basis.", "thermal_terms": "An ideal gas at 1 bar, of rigid rotors with PBE0-D3(BJ)'s unscaled harmonic vibrations. The entropy of modes under about 100 cm⁻¹ is damped by Grimme's formula. Only one conformer counts, so entropies and free energies of floppy molecules are rough. All the methods share these terms, and the spin–orbit shift.", "charges_and_bond_orders": "Intrinsic charges and spin populations come from the DFT code's own form of intrinsic atomic orbitals, and bond orders are Wiberg–Mayer indices in similar orbitals.", "spin_orbit_coupling": "Its shift is that of self-consistent two-component PBE0, in a triple-zeta basis with spin–orbit core potentials on heavy atoms. A light degenerate radical has its first-order lowering instead, and a free F, Cl or Br atom has its hydride's shift plus that lowering (an atom's from the DFT code's built-in PBE atom)."}, "check_against_measurements": "This reaction counts as unchecked, as the check had too few cases like it. On 30 measured transition metals' bond enthalpies (nearly all to F, Cl or methyl, and none of them to Zr or Hf), ωB97M-V is off by a mean of 18 kJ/mol (4.8%), and passes the marks that were set beforehand.", "check_of_the_search": "Of 139 random reactions that were searched again, with 2.5 times the effort and other random starts, 0 of 263 species and 2 of 32 saddles came out over 4 kJ/mol lower. The largest fall in a barrier was 41 kJ/mol (13%). The reaction enthalpies moved by a mean of 0.1 kJ/mol (0.04%). That leaves out 1 whose repeat hadn't ended.", "products_less_reactants": {"enthalpy_at_298_K_kJ_per_mol": {"ωB97M-V": 532.2, "PBE0-D3(BJ)": 517.6, "r²SCAN-D4": 491.0, "ωB97M(2)": 560.1, "CCSD(T)": 528.1}, "agreement": "The 5 values agree on its sign. They span 69 kJ/mol, or 13% of ωB97M-V's.", "its_parts_kJ_per_mol": {"ωB97M-V electronic energy": 555.6, "spin–orbit shift": -9.3, "PBE0-D3(BJ) zero-point energy": -17.0, "heating to 298 K": 2.9}, "PBE0-D3(BJ)_entropy_at_298_K_J_per_mol_K": 221, "ωB97M-V_Gibbs_energy_at_1_bar_kJ_per_mol": {"298 K": 466, "500 K": 420, "700 K": 374}, "D3(BJ)_dispersion's_part_of_PBE0's_value_kJ_per_mol": 26.0}, "the_broken_bond_in_PBE0-D3(BJ)": {"ligand": "EtCp", "binds": "by 5 of its 5 possible donor atoms", "distances_Å": {"Ir–C": [2.177, 2.182, 2.202, 2.246, 2.247]}, "sum_of_those_bonds'_orders": 1.39, "ligand's_intrinsic_charge_e": -0.35, "ligand's_Bader_charge_e": -0.23, "electronic_energy_to_part_the_unrelaxed_fragments_kJ_per_mol": 580, "their_relaxation_afterwards_kJ_per_mol": {"the rest": -17, "the ligand": -22}}, "ceilings_on_the_rate": {"method": "A rough ceiling, as no path was searched: the equilibrium constant, times the rate at which the two products would rejoin if every collision of hard spheres 5 Å across did so, and at most kT/h. A barrier to rejoining, a change of spin or the need to line up makes the real rate lower, perhaps by powers of ten. It's the forward rate alone, in the high-pressure limit, so a small molecule at a reactor's pressure can be far slower, and a surface far faster. The rates aren't checked against measurements, and an error of 10 kJ/mol changes one 8-fold at 300 °C. The methods share their entropies, whose error can be tenfold too, and isn't in the spread.", "200 °C": {"log10_of_the_rate_per_s": {"ωB97M-V": -37.4, "PBE0-D3(BJ)": -35.8, "r²SCAN-D4": -32.9, "ωB97M(2)": -40.5, "CCSD(T)": -36.9}, "spread_across_methods_in_powers_of_ten": 7.6, "in_ωB97M-V": {"set_by": "the products' parting", "ΔH_kJ_per_mol": 532, "log10_of_the_prefactor_of_exp(−ΔH/RT)_per_s": 21.3}}, "300 °C": {"log10_of_the_rate_per_s": {"ωB97M-V": -27.1, "PBE0-D3(BJ)": -25.8, "r²SCAN-D4": -23.4, "ωB97M(2)": -29.7, "CCSD(T)": -26.8}, "spread_across_methods_in_powers_of_ten": 6.3, "in_ωB97M-V": {"set_by": "the products' parting", "ΔH_kJ_per_mol": 531, "log10_of_the_prefactor_of_exp(−ΔH/RT)_per_s": 21.2}}, "400 °C": {"log10_of_the_rate_per_s": {"ωB97M-V": -19.9, "PBE0-D3(BJ)": -18.8, "r²SCAN-D4": -16.7, "ωB97M(2)": -22.1, "CCSD(T)": -19.6}, "spread_across_methods_in_powers_of_ten": 5.4, "in_ωB97M-V": {"set_by": "the products' parting", "ΔH_kJ_per_mol": 530, "log10_of_the_prefactor_of_exp(−ΔH/RT)_per_s": 21.2}}}, "species": [{"species": "Ir(EtCp)(chd)", "name": "(1,3-cyclohexadiene)(ethylcyclopentadienyl)iridium", "formula": "C13H17Ir", "spin": "singlet", "spins_tried": ["singlet", "triplet"], "starts_relaxed": {"by the learned potential": 62, "by DFT, until clearly higher": 5}, "in_PBE0-D3(BJ)": {"bonds_to_the_centre": [{"ligand": "EtCp", "count": 1, "binds": "by 5 of its 5 possible donor atoms", "distances_Å": {"Ir–C": [2.177, 2.182, 2.202, 2.246, 2.247]}, "sum_of_those_bonds'_orders": 1.39, "ligand's_intrinsic_charge_e": -0.35}, {"ligand": "chd", "count": 1, "binds": "by 4 of its 4 possible donor atoms", "distances_Å": {"Ir–C": [2.104, 2.105, 2.121, 2.123]}, "sum_of_those_bonds'_orders": 1.97, "ligand's_intrinsic_charge_e": -0.41}], "angles_degrees": {"EtCp–Ir–chd": [175]}, "centre's_charge_e": {"intrinsic": 0.76, "Bader": 0.54}, "dipole_moment_D": 1.1, "highest_filled_level_eV": -5.66, "orbital_gap_eV": 5.46, "zero_point_energy_kJ_per_mol": 699.5, "entropy_at_298_K_J_per_mol_K": 473, "strongest_harmonic_infrared_bands_[cm⁻¹,km/mol]": [[837, 26], [3015, 30], [3030, 154], [3088, 36], [3138, 72]], "atoms_Å": "Ir 0.000 0.000 0.000; C -0.084 0.436 2.131; C -1.419 0.202 1.672; C -2.571 1.151 1.741; C -2.181 2.618 1.703; C -1.488 -1.153 1.225; C -0.211 -1.753 1.391; C 0.663 -0.770 1.931; H 0.287 1.346 2.573; H -3.127 0.945 2.663; H -3.256 0.926 0.919; H -3.066 3.254 1.723; H -1.611 2.841 0.800; H -1.564 2.888 2.562; H -2.369 -1.631 0.826; H 0.055 -2.765 1.133; H 1.704 -0.914 2.177; C 1.732 2.075 -1.420; C 0.299 2.526 -1.700; C -0.648 1.366 -1.491; C -0.352 0.085 -2.072; C 0.988 -0.339 -1.827; C 1.740 0.609 -1.048; H 2.379 2.245 -2.288; H 2.163 2.648 -0.596; H 0.016 3.344 -1.033; H 0.197 2.912 -2.721; H -1.701 1.635 -1.475; H -1.080 -0.556 -2.554; H 1.342 -1.321 -2.111; H 2.688 0.244 -0.663"}}, {"species": "Ir(chd)", "name": "(1,3-cyclohexadiene)iridium", "formula": "C6H8Ir", "spin": "doublet", "⟨S²⟩_in_ωB97M-V": 0.764, "spins_tried": ["doublet", "quartet"], "starts_relaxed": {"by the learned potential": 46, "by DFT, until clearly higher": 3}, "in_PBE0-D3(BJ)": {"bonds_to_the_centre": [{"ligand": "chd", "count": 1, "binds": "by 4 of its 4 possible donor atoms", "distances_Å": {"Ir–C": [2.036, 2.036, 2.157, 2.157]}, "sum_of_those_bonds'_orders": 2.56, "ligand's_intrinsic_charge_e": -0.12}], "centre's_charge_e": {"intrinsic": 0.12, "Bader": 0.04}, "centre's_intrinsic_spin_population": 0.87, "dipole_moment_D": 2.04, "highest_filled_level_eV": -4.44, "orbital_gap_eV": 2.54, "zero_point_energy_kJ_per_mol": 325.8, "entropy_at_298_K_J_per_mol_K": 349, "strongest_harmonic_infrared_bands_[cm⁻¹,km/mol]": [[352, 32], [616, 40], [1026, 27], [3028, 24], [3041, 70]], "atoms_Å": "Ir 0.000 0.000 0.000; C 2.596 -0.512 1.221; C 2.865 -0.442 -0.287; C 1.762 0.346 -0.959; C 1.367 1.622 -0.391; C 1.120 1.557 0.987; C 1.315 0.229 1.538; H 3.420 -0.084 1.802; H 2.488 -1.549 1.542; H 3.833 0.022 -0.507; H 2.889 -1.445 -0.718; H 1.746 0.285 -2.046; H 1.106 2.493 -0.979; H 0.655 2.374 1.524; H 0.925 0.068 2.541"}}, {"species": "EtCp", "name": "ethylcyclopentadienyl radical", "formula": "C7H9", "smiles": "CCC1=CC=C[CH]1", "spin": "doublet", "⟨S²⟩_in_ωB97M-V": 0.765}], "run_times": ["search over shapes, conformers and spins, with the learned potential OrbMol-v2, 3 runs (15 to 31 atoms): 31 to 451 s each on 4 vCPUs (AMD EPYC).", "PBE0-D3(BJ) relaxations and vibrations, in the DFT code (31 atoms): 825 s on 16 vCPUs (AMD EPYC).", "single points in four functionals, with PBE0's charges and bond orders, in the DFT code (31 atoms): 257 s on 16 vCPUs (AMD EPYC).", "PBE0-D3(BJ) relaxations and vibrations, in the DFT code, 2 runs (15 to 16 atoms): 40 to 421 s each on 8 vCPUs (AMD EPYC).", "single points in four functionals, with PBE0's charges and bond orders, in the DFT code, 2 runs (15 to 16 atoms): 56 to 264 s each on 8 vCPUs (AMD EPYC).", "PBE0 single points without and with spin–orbit coupling, in the DFT code (31 atoms): 25 s on 16 vCPUs (AMD EPYC).", "CCSD(T) in a triple-zeta basis, and MP2 in a quadruple-zeta one, in the DFT code (31 atoms): 117 s on one H200.", "PBE0 single points without and with spin–orbit coupling, in the DFT code (15 atoms): 80 s on 8 vCPUs (AMD EPYC).", "CCSD(T) in a triple-zeta basis, and MP2 in a quadruple-zeta one, in the DFT code, in which at least one calculation stopped for want of memory (15 atoms): 283 s on 16 vCPUs (AMD EPYC).", "CCSD(T) in a triple-zeta basis, and MP2 in a quadruple-zeta one, in the DFT code (15 atoms): 875 s on 32 vCPUs (AMD EPYC).", "PBE0 single points without and with spin–orbit coupling, in the DFT code (16 atoms): 65 s on 4 vCPUs (AMD EPYC).", "CCSD(T) in a triple-zeta basis, and MP2 in a quadruple-zeta one, in the DFT code (16 atoms): 399 s on 16 vCPUs (AMD EPYC).", "PBE0-D3(BJ) single points of the two unrelaxed fragments, in the DFT code (15 atoms): 25 s on 8 vCPUs (AMD EPYC)."]}